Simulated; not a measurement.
{"formula": "Li16Nb2ON8", "space_group": "R-3", "property": "orbital make-up of the electronic states", "method": {"name": "r²SCAN, with Löwdin's projections of the states", "program": "our DFT code", "known_error": "In our tests on 61 crystals, our DFT code and VASP agreed within 0.05 eV on a centre and 1 point on a share nine times in ten, but another choice of orbitals often changes a share by 10 to 60% of itself, and typically moves a centre by 0.1 eV, or by 0.3 for an early metal's d and 0.7 for a metal's p."}, "notes": ["Our DFT code projects the states on free atoms' orbitals, made orthogonal by Löwdin's method, and our own script averages over energy, so counts and shares are approximate.", "A shell's centre is the mean energy of the middle 80% of its filled states, over all its element's atoms, and its marks are the means around their 10% and 90% points. Its count includes its share of the bonds, so a formally empty shell has one too.", "What a shell has below the lowest energy that is counted, as in the 2s bands of N, O and F, is left out, so its count can be short.", "Energies are from the valence-band top, and states are counted down to −12 eV. A shell may have gaps between its marks, so its centre is a mean and needn't be a level. Weight in a distant band can pull a mark far out, and the centre too.", "The shares of the highest filled and the lowest empty state are means over any states that are degenerate with them. Those within 0.3 eV can differ, since a flatter band nearby can outweigh that state.", "The remaining notes are on the crystal's structure and ground state.", "The gap in r²SCAN is typically 20 to 30% too narrow, by our tests."], "caution": "Some of these results are doubtful; see the notes after them.", "structure": {"cell": {"a": 5.941, "c": 25.288}, "sites": [["Li", "6c", 0, 0, 0.0776], ["Li", "6c", 0, 0, 0.4173], ["Li", "18f", 0.0071, 0.3665, 0.3096], ["Li", "18f", 0.0231, 0.3879, 0.8084], ["Nb", "6c", 0, 0, 0.2495], ["O", "3a", 0, 0, 0], ["N", "6c", 0, 0, 0.3267], ["N", "18f", 0.001, 0.3123, 0.2246]], "relaxed_in": "r²SCAN", "starting_structure": "a calculated one from the Materials Project"}, "values": {"filled_shells": {"Nb 4d": {"electrons_per_atom": 3.2, "centre_eV": -2.31, "lower_mark_eV": -2.9, "upper_mark_eV": -1.4}, "O 2p": {"electrons_per_atom": 5.5, "centre_eV": -2.31, "lower_mark_eV": -3.0, "upper_mark_eV": -1.4}, "N 2p": {"electrons_per_atom": 4.6, "centre_eV": -1.27, "lower_mark_eV": -2.7, "upper_mark_eV": -0.2}}, "shares_within_0.3_eV_of_the_valence_band_top_percent": {"N 2p": 92, "O 2p": 1, "Nb 4d": 1, "the rest": 6}, "shares_within_0.3_eV_of_the_conduction_band_bottom_percent": {"Nb 4d": 32, "N 2p": 20, "the rest": 48}, "shares_of_the_highest_filled_state_percent": {"N 2p": 94, "Nb 4d": 1, "the rest": 5}, "shares_of_the_lowest_empty_state_percent": {"Nb 4d": 20, "N 2p": 19, "the rest": 61}}, "ground_state": {"method": "r²SCAN", "program": "our DFT code", "energy_above_hull_meV_per_atom": 0, "magnetic_order": "none"}, "notes_on_the_results": {"notes": ["The rest of the states lies in shells that aren't named, such as most elements' outer s, or in no orbital, as between the atoms. At the conduction-band bottom it is so large that the named shells are a poor description. Most metals' empty p shells aren't projected on, so their neighbours' counts and shares take in part of that weight."]}, "run_times": {"this_property": ["Our DFT code, r²SCAN single point with density of states (27 atoms, 5×5×5 k-mesh, 11×11×11 k-mesh for the density of states): 30 s on 16 vCPUs (AMD EPYC)."]}}